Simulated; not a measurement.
{"formula": "CaB2S4", "space_group": "Cc", "property": "relaxed structure and formation energy", "method": {"name": "r²SCAN", "program": "dft", "known_error": "On compounds other than oxides and halides in our tests, it missed measured formation enthalpies by 0.06 eV per atom and volumes by 1.6% on average. Its competing phases and elements may have used any of our builds. Put on one zero, their energies agreed within 0.13 meV per atom in nine of ten, but about one magnetic run in fifty ended in another state."}, "notes": ["A learned potential took the relaxation's first steps, and DFT finished it. No distortion of lower symmetry was looked for, except any that an order of spins or orbitals brings, so the crystal may be unstable against one.", "The hull is built from a list of measured and predicted phases of these elements, in the same method. Most of those were relaxed by a learned potential and then loosely by DFT, which in a few left the potential's cell as it was.", "A label such as B1 counts that element's sites, in the structure's order.", "The formation energy is relative to fcc Ca, α-rhombohedral B and orthorhombic S₈.", "The gap in r²SCAN is typically 20 to 30% too narrow, by our tests."], "structure": {"cell": {"a": 6.468, "b": 14.626, "c": 6.046, "beta": 111.16}, "sites": [["Ca", "4a", 0, 0.1563, 0], ["B", "4a", 0.0772, 0.4814, 0.8699], ["B", "4a", 0.3003, 0.1408, 0.5397], ["S", "4a", 0.0972, 0.229, 0.4672], ["S", "4a", 0.2668, 0.495, 0.6932], ["S", "4a", 0.3167, 0.0603, 0.7705], ["S", "4a", 0.4604, 0.1408, 0.3475]], "relaxed_in": "r²SCAN", "before_relaxation": {"source": "a calculated one from the Open Quantum Materials Database", "space_group": "Cc", "cell": {"a": 6.488, "b": 14.748, "c": 6.05, "beta": 111.16}, "sites": [["Ca", "4a", 0, 0.1571, 0], ["B", "4a", 0.0804, 0.4818, 0.868], ["B", "4a", 0.3062, 0.1401, 0.5393], ["S", "4a", 0.1046, 0.2288, 0.4685], ["S", "4a", 0.2703, 0.496, 0.6918], ["S", "4a", 0.3234, 0.0615, 0.7722], ["S", "4a", 0.4609, 0.1392, 0.3418]]}}, "values": {"formation_energy_eV_per_atom": -1.01, "energy_above_hull_meV_per_atom": 50, "cohesive_energy_eV_per_atom": 4.76, "band_gap_eV": 2.9, "gap_is_direct": false, "least_direct_gap_eV": 3.18, "density_g_per_cm3": 2.37, "volume_Å3_per_atom": 19.05, "magnetic_order": "none", "dimensions_of_bonding": 3, "is_polar": true, "nearest_neighbours_Å": {"B–S": 1.78, "Ca–S": 2.87}, "neighbours": {"Ca": "8 S (7 at 2.87 to 3.19 and 1 at 3.66 Å) [1 more S at 3.81 Å]", "B1": "4 S (1 at 1.91, 2 at 1.93 and 1 at 1.95 Å)", "B2": "3 S (1 at 1.78, 1 at 1.80 and 1 at 1.81 Å)", "S1": "1 B at 1.78 Å and 3 Ca (1 at 2.87, 1 at 3.04 and 1 at 3.66 Å)", "S2 and S4": "2 B at 1.81 to 1.93 Å (105 to 107° apart) and 2 Ca at 2.97 to 3.13 Å", "S3": "2 B at 1.80 and 1.95 Å (115° apart) and 1 Ca at 3.19 Å"}, "shortest_distances_of_other_pairs_Å": {"Ca–B": 3.15}, "lowest_mixture_of_other_formulas": [{"formula": "B2S3", "space_group": "Cm", "share_of_atoms": 0.714, "formation_energy_eV_per_atom": -0.5, "structure_is_from": "our own calculations"}, {"formula": "CaS", "space_group": "Fm-3m", "share_of_atoms": 0.286, "formation_energy_eV_per_atom": -2.461, "structure_is_from": "the Materials Project"}], "energy_above_that_mixture_meV_per_atom": 50}, "notes_on_the_results": {"notes": ["Through its 8 S, Ca shares edges with 2 Ca and 4 B, and corners with 6 Ca and 5 B. Through its 4 S, B1 shares an edge with 1 Ca, and corners with 5 Ca and 4 B (B–S–B 105 to 115°). Through its 3 S, B2 shares edges with 3 Ca, and corners with 2 B (B–S–B 105 to 115°).", "Another structure of this formula, one built by analogy with a form of CaGa₂S₄, in space group Cccm, lies 50 meV per atom below the crystal. That structure has a formation energy of −1.059 eV per atom and 18.0 Å³ per atom, and is listed with 14 atoms in its primitive cell. On its own mesh of k-points, that structure's gap is 2.5 eV in r²SCAN.", "The relaxed crystal is itself among the listed phases, one built by analogy with a form of BaB₂S₄.", "No moments survive from a start with parallel spins.", "The band gap is indirect, from the zone-boundary point k = (0, 1, 0) to a point near k = (0.44, 0, −0.48). The least direct gap lies at a point near k = (0.46, 0.06, −0.54). Here k is in the reciprocal axes of the conventional cell."]}, "run_times": {"relaxation_and_ground_state": ["The learned potential PET-MAD, first guess at the structure, which DFT may not use (14 atoms): 13 s on 4 vCPUs (AMD EPYC).", "r²SCAN single point, 2 runs (14 atoms): 11 s (40 k-points, spin-polarised) and 14 s (144 k-points) on 4 vCPUs (AMD EPYC).", "r²SCAN relaxation (14 atoms, 40 k-points, 8 steps): 9 s on 16 vCPUs (AMD EPYC).", "r²SCAN single point with band energies (14 atoms, 40 k-points, bands at 96 k-points): 17 s on 16 vCPUs (AMD EPYC).", "r²SCAN single point with band energies, 2 runs (14 atoms, 40 k-points): 9 s (bands at 14 k-points) and 12 s (bands at 23 k-points) on 4 vCPUs (AMD EPYC).", "Together these used 11 vCPU-minutes."]}}